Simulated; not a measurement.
{"formula": "Bi2O2S", "space_group": "C2/c", "property": "orbital make-up of the electronic states", "method": {"name": "r²SCAN, with Löwdin's projections of the states", "program": "our DFT code", "known_error": "In our tests on 61 crystals, our DFT code and VASP agreed within 0.05 eV on a centre and 1 point on a share nine times in ten, but another choice of orbitals often changes a share by 10 to 60% of itself, and typically moves a centre by 0.1 eV, or by 0.3 for an early metal's d and 0.7 for a metal's p."}, "notes": ["Our DFT code projects the states on free atoms' orbitals, made orthogonal by Löwdin's method, and our own script averages over energy, so counts and shares are approximate.", "A shell's centre is the mean energy of the middle 80% of its filled states, over all its element's atoms, and its marks are the means around their 10% and 90% points. Its count includes its share of the bonds, so a formally empty shell has one too.", "What a shell has below the lowest energy that is counted, as in the 2s bands of N, O and F, is left out, so its count can be short.", "Energies are from the valence-band top, and states are counted down to −12 eV, or −17 for Bi 6s. A shell may have gaps between its marks, so its centre is a mean and needn't be a level. Weight in a distant band can pull a mark far out, and the centre too.", "The shares of the highest filled and the lowest empty state are means over any states that are degenerate with them. Those within 0.3 eV can differ, since a flatter band nearby can outweigh that state.", "The rest of the states lies in shells that aren't named, such as most elements' outer s, or in no orbital, as between the atoms.", "These states are calculated without spin–orbit coupling, which would split Bi 6p.", "The remaining notes are on the crystal's structure and ground state.", "Without spin–orbit coupling, the gap in r²SCAN of a compound of Pb, Bi or Po can be far wider than the real one, as it is in PbTe and Bi₂Te₃.", "With spin–orbit coupling a gap in r²SCAN is usually too narrow, so it needn't be nearer the real one than the gap without."], "caution": "The crystal's structure or ground state is in some doubt; see the notes after the results.", "values": {"filled_shells": {"Bi 6s": {"electrons_per_atom": 1.8, "centre_eV": -8.99, "lower_mark_eV": -11.2, "upper_mark_eV": -1.5}, "Bi 6p": {"electrons_per_atom": 1.5, "centre_eV": -3.66, "lower_mark_eV": -5.5, "upper_mark_eV": -1.4}, "O 2p": {"electrons_per_atom": 5.0, "centre_eV": -2.99, "lower_mark_eV": -5.9, "upper_mark_eV": -1.0}, "S 3p": {"electrons_per_atom": 4.8, "centre_eV": -1.65, "lower_mark_eV": -4.3, "upper_mark_eV": -0.4}}, "shares_within_0.3_eV_of_the_valence_band_top_percent": {"S 3p": 47, "O 2p": 31, "Bi 6s": 14, "Bi 6p": 6, "the rest": 2}, "shares_within_0.3_eV_of_the_conduction_band_bottom_percent": {"Bi 6p": 76, "O 2p": 4, "S 3p": 3, "Bi 6s": 1, "the rest": 16}, "shares_of_the_highest_filled_state_percent": {"S 3p": 46, "O 2p": 30, "Bi 6s": 17, "Bi 6p": 6, "the rest": 2}, "shares_of_the_lowest_empty_state_percent": {"Bi 6p": 79, "O 2p": 2, "S 3p": 1, "Bi 6s": 1, "the rest": 17}}, "structure": {"cell": {"a": 9.629, "b": 7.86, "c": 6.748, "beta": 127.72}, "sites": [["Bi", "8f", 0.1547, 0.1537, 0.1722], ["O", "8f", 0.1282, 0.091, 0.5052], ["S", "4e", 0, 0.6383, 0.25]], "relaxed_in": "r²SCAN", "starting_structure": "a calculated one from the Alexandria database"}, "ground_state": {"method": "r²SCAN", "program": "our DFT code", "energy_above_hull_meV_per_atom": 124, "magnetic_order": "none"}, "notes_on_the_results": {"notes": ["The remaining notes are on the crystal's structure and ground state.", "The crystal lies 124 meV per atom above another structure of this formula, one from the Materials Project in space group Pnnm."]}, "run_times": {"this_property": ["Our DFT code, r²SCAN single point with density of states (10 atoms, 5×5×5 k-mesh, 11×11×11 k-mesh for the density of states): 23 s on 16 vCPUs (AMD EPYC)."]}}